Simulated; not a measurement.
{"formula": "Ca6ZrS8", "space_group": "Fm-3m", "property": "Seebeck coefficient against doping and temperature", "of": {"carriers": "electrons"}, "method": {"name": "Boltzmann equation at a constant relaxation time, on r²SCAN's bands with spin–orbit coupling", "program": "The DFT code and BoltzTraP2 26.3.1", "known_error": "In our only tests with gaps over 1 eV in r²SCAN, on three oxides and TiCoSb, whose gaps reach 2.2 eV, it fell short of all 14 measured coefficients, typically by a third."}, "notes": ["BoltzTraP2 interpolated the bands from 34 k-points that symmetry leaves distinct, and misses further points near the edges by about 1 meV.", "Each mass is that of one parabolic band with as many electrons and the same conductivity or Seebeck coefficient.", "While one sign of carrier conducts, the coefficient depends on how the relaxation time changes with energy, and not on its length. The second set of values has scattering in proportion to the density of states, which in doped crystals missed measurements by more, nearly always falling short, and sometimes had the wrong sign.", "The highest power factor is sought among the dopings of 10¹⁷ to 10²¹ per cm³ that give the coefficient the carriers' own sign, and leave the Fermi level within 0.5 eV of the gap.", "Doping only moves the Fermi level in the static crystal's bands, which is crude at 10²¹ per cm³. Phonon drag and polarons are left out, and whether the crystal can be so doped or so heated isn't calculated.", "The remaining notes are on the crystal's structure and ground state.", "The gap in r²SCAN is typically 20 to 30% too narrow, by our tests."], "structure": {"cell": {"a": 11.311}, "sites": [["Ca", "24d", 0, 0.25, 0.25], ["Zr", "4a", 0, 0, 0], ["S", "8c", 0.25, 0.25, 0.25], ["S", "24e", 0.2299, 0, 0]], "relaxed_in": "r²SCAN", "starting_structure": "a calculated one, made by putting other elements into a structure from the Materials Project or the Crystallography Open Database and relaxing it with the learned potential PET-OMat"}, "values": {"net_doping_per_cm3": [1e+18, 1e+19, 1e+20, 1e+21], "seebeck_coefficient_microvolt_per_K": {"300 K": [-564, -368, -186, -60], "600 K": [-665, -467, -274, -107], "900 K": [-716, -518, -322, -138]}, "seebeck_coefficient_with_scattering_by_density_of_states_microvolt_per_K": {"300 K": [-489, -295, -127, -22], "600 K": [-594, -397, -207, -54], "900 K": [-651, -453, -258, -83]}, "conductivity_over_relaxation_time_1e18_per_ohm_m_s": {"300 K": [0.033, 0.33, 3.2, 28], "600 K": [0.03, 0.3, 2.9, 25], "900 K": [0.026, 0.26, 2.6, 22]}, "fermi_level_above_the_conduction_band_bottom_eV": {"300 K": [-0.1, -0.04, 0.03, 0.18], "600 K": [-0.26, -0.14, -0.02, 0.16], "900 K": [-0.46, -0.28, -0.09, 0.13]}, "conductivity_mass_in_electron_masses": {"300 K": [0.86, 0.86, 0.88, 1.0], "600 K": [0.94, 0.94, 0.96, 1.1], "900 K": [1.1, 1.1, 1.1, 1.3]}, "seebeck_mass_in_electron_masses": {"300 K": [1.7, 1.7, 1.8, 2.0], "600 K": [1.9, 1.9, 1.9, 1.9], "900 K": [1.9, 1.9, 1.9, 1.8]}, "highest_power_factor_over_relaxation_time_1e10_W_per_m_K2_s": {"300 K": 12, "600 K": 32, "900 K": 44}, "doping_at_that_power_factor_per_cm3": {"300 K": 3e+20, "600 K": 5e+20, "900 K": 7e+20}, "seebeck_coefficient_at_that_power_factor_microvolt_per_K": {"300 K": -125, "600 K": -149, "900 K": -170}, "gap_of_these_bands_eV": 2.43}, "ground_state": {"method": "r²SCAN", "program": "dft", "energy_above_hull_meV_per_atom": 0, "magnetic_order": "none"}, "notes_on_the_results": {"notes": ["The bands have a gap of 2.43 eV, against a gap of 2.47 eV without spin–orbit coupling.", "Within 0.3 eV of their bottom, the conduction bands have minima at Γ (one valley, shared by 2 bands) and at Γ (one valley, 0.04 eV higher)."]}, "run_times": {"this_property": ["r²SCAN+SOC single point with band energies, 3 runs (15 atoms, 3×3×3 k-mesh): from 9 s (bands at 10 k-points) to 25 s (bands at 42 k-points) on 16 vCPUs (AMD EPYC), summing to 44 s.", "BoltzTraP2, band interpolation and Boltzmann transport (15 atoms, 16 bands, 34 irreducible k-points): 6 s on 4 vCPUs (AMD EPYC).", "BoltzTraP2, band interpolation and search for valleys (15 atoms, 16 bands, 34 irreducible k-points): 3 s on 4 vCPUs (AMD EPYC).", "Together these used 12 vCPU-minutes."]}}